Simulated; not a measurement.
{"formula": "K11LiMn4O16", "space_group": "I-42m", "property": "orbital make-up of the electronic states", "method": {"name": "r²SCAN+U (U = 1.7 eV on Mn), with Löwdin's projections of the states", "program": "our DFT code", "known_error": "In our tests on eleven compounds of Cr to Ni, VASP's U, which acts on other orbitals than our DFT code's, gave the d states 1 to 9 points more of the valence edge, in one made the lowest empty state another band's, and moved the d states' centre up by up to 0.4 eV and the anion's p down by up to 0.6 in the five where those were compared, while another choice of orbitals often changes a share by 10 to 60% of itself."}, "notes": ["Our DFT code projects the states on free atoms' orbitals, made orthogonal by Löwdin's method, and our own script averages over energy, so counts and shares are approximate.", "A shell's centre is the mean energy of the middle 80% of its filled states, over all its element's atoms, and its marks are the means around their 10% and 90% points. Its count includes its share of the bonds, so a formally empty shell has one too.", "What a shell has below the lowest energy that is counted, as in the 2s bands of N, O and F, is left out, so its count can be short.", "Energies are from the valence-band top, and states are counted down to −12 eV, or −17 for K 3p. A shell may have gaps between its marks, so its centre is a mean and needn't be a level. Weight in a distant band can pull a mark far out, and the centre too.", "The U lowers the filled states of the shell that it acts on and raises the empty ones, so these figures depend on its size.", "The shares of the highest filled and the lowest empty state are means over any states that are degenerate with them. Those within 0.3 eV can differ, since a flatter band nearby can outweigh that state.", "The rest of the states lies in shells that aren't named, such as most elements' outer s, or in no orbital, as between the atoms. Most metals' empty p shells aren't projected on, so their neighbours' counts and shares take in part of that weight.", "The remaining notes are on the crystal's structure and ground state.", "In our tests on oxides, the gap in r²SCAN with a U missed measured ones by 0.5 eV on average, and was about as often too wide as too narrow.", "r²SCAN+U can choose the wrong magnetic order, or give one to a crystal that really has none."], "caution": "The crystal's structure or ground state is in some doubt; see the notes after the results.", "structure": {"cell": {"a": 7.876, "c": 17.187}, "sites": [["K", "2a", 0, 0, 0], ["K", "4c", 0, 0.5, 0], ["K", "4d", 0, 0.5, 0.25], ["K", "4e", 0, 0, 0.2123], ["K", "8i", 0.197, 0.197, 0.3776], ["Li", "2b", 0, 0, 0.5], ["Mn", "8i", 0.2415, 0.2415, 0.1254], ["O", "8i", 0.1428, 0.1428, 0.5612], ["O", "8i", 0.21, 0.21, 0.7189], ["O", "16j", 0.0315, 0.2769, 0.1129]], "relaxed_in": "r²SCAN+U (U = 1.7 eV on Mn)", "starting_structure": "a measured one from the Crystallography Open Database"}, "values": {"filled_shells": {"K 3p": {"electrons_per_atom": 5.9, "centre_eV": -12.89, "lower_mark_eV": -13.4, "upper_mark_eV": -12.5}, "Mn 3d": {"electrons_per_atom": 4.8, "centre_eV": -4.24, "lower_mark_eV": -5.5, "upper_mark_eV": -0.9}, "O 2p": {"electrons_per_atom": 5.0, "centre_eV": -2.7, "lower_mark_eV": -4.5, "upper_mark_eV": -1.0}}, "shares_within_0.3_eV_of_the_valence_band_top_percent": {"O 2p": 63, "Mn 3d": 33, "the rest": 4}, "shares_within_0.3_eV_of_the_conduction_band_bottom_percent": {"Mn 3d": 50, "O 2p": 42, "the rest": 8}, "shares_of_the_highest_filled_state_percent": {"O 2p": 65, "Mn 3d": 32, "the rest": 3}, "shares_of_the_lowest_empty_state_percent": {"Mn 3d": 51, "O 2p": 41, "the rest": 8}}, "ground_state": {"method": "r²SCAN+U", "program": "our DFT code", "energy_above_hull_meV_per_atom": 7, "magnetic_order": "antiferromagnetic", "kind_of_order_is_decided_in_this_method": false}, "notes_on_the_results": {"notes": ["The highest energy at which K 3p holds most of the states is −12.41 eV, and the next band begins 6.90 eV above that.", "The remaining notes are on the crystal's structure and ground state.", "The magnetic order is undecided, since the lowest states are too close to rank with confidence.", "The gap depends on the order: in r²SCAN+U and on the same k-points, another state, with a net moment of 4.0 μB per formula unit, has a gap that is 0.13 eV narrower.", "The electrons with a U may settle in several states, and this is the lowest that a search found in this cell."]}, "run_times": {"this_property": ["Our DFT code, r²SCAN+U single point with density of states (32 atoms, 4×4×4 k-mesh, 8×8×8 k-mesh for the density of states, spin-polarised): 9.5 min on 16 vCPUs (AMD EPYC)."]}}